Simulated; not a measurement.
{"formula": "CaOsO4", "space_group": "Cmcm", "property": "relaxed structure and formation energy", "method": {"name": "r²SCAN", "program": "dft", "known_error": "On oxides and halides in our tests, it missed measured formation enthalpies by 0.07 eV per atom and volumes by 1% on average. Its competing phases and elements may have used any of our builds. Put on one zero, their energies agreed within 0.13 meV per atom in nine of ten, but about one magnetic run in fifty ended in another state."}, "notes": ["DFT took every step of the relaxation. No distortion of lower symmetry was looked for, except any that an order of spins or orbitals brings, so the crystal may be unstable against one.", "The values with spin–orbit coupling rest on a further run, with no atom moved. All the others leave it out.", "The hull is built from a list of measured and predicted phases of these elements, in the same method. Most of those were relaxed by a learned potential and then loosely by DFT, which in a few left the potential's cell as it was.", "In our tests the cohesive energies of 22 transition metals missed by 0.4 eV per atom on average, and a compound carries its elements' errors in proportion.", "The states at the Fermi level are averaged over about 0.1 eV.", "A label such as O1 counts that element's sites, in the structure's order.", "The formation energy is relative to fcc Ca, hcp Os and O₂ molecules."], "caution": "Some of these results are doubtful; see the notes after them.", "structure": {"cell": {"a": 3.759, "b": 15.236, "c": 5.436}, "sites": [["Ca", "4c", 0, 0.3043, 0.25], ["Os", "4c", 0, 0.085, 0.25], ["O", "4a", 0, 0, 0], ["O", "4c", 0, 0.5863, 0.25], ["O", "8f", 0, 0.1749, 0.0098]], "relaxed_in": "r²SCAN", "before_relaxation": {"source": "a guess, made by putting other elements into another crystal's structure, and relaxing or resizing it with learned potentials", "space_group": "P2_1/c", "cell": {"a": 7.903, "b": 5.432, "c": 7.499, "beta": 103.66}, "sites": [["Ca", "4e", 0.1062, 0.2458, 0.4014], ["Os", "4e", 0.331, 0.7498, 0.2077], ["O", "4e", 0.1506, 0.5103, 0.1679], ["O", "4e", 0.152, 0.511, 0.6577], ["O", "4e", 0.326, 0.7355, 0.9564], ["O", "4e", 0.4994, 0.0009, 0.7564]]}}, "values": {"formation_energy_eV_per_atom": -1.902, "energy_above_hull_meV_per_atom": 0, "cohesive_energy_eV_per_atom": 5.5, "band_gap_eV": 0.0, "states_at_fermi_level_per_eV_per_atom": 0.37, "unenhanced_sommerfeld_coefficient_mJ_per_K2_per_mol_of_atoms": 0.87, "density_g_per_cm3": 6.28, "volume_Å3_per_atom": 12.97, "magnetic_order": "none", "list_of_orders": [{"order": "parallel spins (0.2 μB on Os)", "energy_meV_per_magnetic_atom": -16.7}, {"order": "spins opposed in all of the Os–Os pairs at 3.75 Å (0.3 μB on Os)", "energy_meV_per_magnetic_atom": -3.9}, {"order": "spins opposed in all of the Os–Os pairs at 3.75 Å (0.2 μB on Os)", "energy_meV_per_magnetic_atom": -1.8}, {"order": "no moments", "energy_meV_per_magnetic_atom": 0}], "formation_energy_with_spin_orbit_eV_per_atom": -1.909, "band_gap_with_spin_orbit_eV": 0.0, "states_at_fermi_level_with_spin_orbit_per_eV_per_atom": 0.37, "dimensions_of_bonding": 3, "is_polar": false, "nearest_neighbours_Å": {"Os–O": 1.88, "Ca–O": 2.36}, "neighbours": {"Ca": "6 O (2 at 2.36 and 4 at 2.37 Å) [2 more O at 3.19 Å]", "Os": "6 O (4 at 1.88 and 2 at 1.89 Å) [OsO₆ octahedron]", "O1": "2 Os at 1.88 Å (180° apart)", "O2": "2 Os at 1.88 Å (179° apart)", "O3": "1 Os at 1.89 Å and 3 Ca (1 at 2.36 and 2 at 2.37 Å)"}, "shortest_distances_of_other_pairs_Å": {"Ca–Os": 3.34, "Ca–Ca": 3.7, "Os–Os": 3.75}, "lowest_mixture_of_other_formulas": [{"formula": "Ca2Os2O7", "space_group": "Ima2", "share_of_atoms": 0.524, "formation_energy_eV_per_atom": -2.02, "structure_is_from": "the Materials Project"}, {"formula": "OsO4", "space_group": "C2/c", "share_of_atoms": 0.238, "formation_energy_eV_per_atom": -1.023, "structure_is_from": "the Materials Project"}, {"formula": "Ca3OsO6", "space_group": "P2_1/c", "share_of_atoms": 0.238, "formation_energy_eV_per_atom": -2.506, "structure_is_by_analogy": true}], "energy_above_that_mixture_meV_per_atom": -4}, "notes_on_the_results": {"notes": ["The crystal's relaxation began in space group P2_1/c with 24 atoms in the primitive cell, and ended within 0.03 Å of the higher symmetry of space group Cmcm.", "Through its 6 O, Ca shares edges with 6 Ca and 1 Os, and corners with 4 Os. Through its 6 O, Os shares an edge with 1 Ca, and corners with 4 Ca and 4 Os (Os–O–Os 179 to 180°).", "Started from a learned potential's guess instead, DFT ends with 20 of the 24 atoms over 0.15 Å from the places that are given, by up to 0.49 Å for O, and with other spins. That is 32 meV lower for all 24 atoms together.", "Another structure of this formula, one built by analogy with a form of SmOsO₄, in space group P2_1/c, is level with the crystal, and has nearly the same volume.", "This is the lowest state found from 13 collinear starts. The list's distances and energies, per Os, are from rougher runs with fewer k-points, on the structure relaxed from parallel spins. The differences below zero are too small for those runs to tell, and the lowest had no final run."]}, "run_times": {"relaxation_and_ground_state": ["The learned potential PET-MAD, first guess at the structure, which DFT may not use (24 atoms): 19 s on 4 vCPUs (AMD EPYC).", "r²SCAN single point, 40 runs: from 5 s (24 atoms, 90 k-points, light settings) to 90 s (24 atoms, 280 k-points, spin-polarised) on 16 vCPUs, summing to 20 min.", "r²SCAN single point (24 atoms, 32 k-points, spin-polarised): 35 s on 4 vCPUs (Intel Xeon).", "r²SCAN relaxation, 11 runs: from 18 s (24 atoms, 120 k-points, 7 steps) to 2.2 min (24 atoms, 120 k-points, spin-polarised, 8 steps) on 16 vCPUs, summing to 12 min.", "r²SCAN relaxation, 3 runs (24 atoms): from 3.9 min (280 k-points, 5 steps) to 12 min (120 k-points, spin-polarised, 9 steps) on 32 vCPUs (Intel Xeon), summing to 27 min.", "r²SCAN single point, 2 runs (24 atoms, 280 k-points, spin-polarised): 3.8 to 10 min each on 16 vCPUs.", "r²SCAN single point with band energies (12 atoms, 288 k-points, bands at 407 k-points): 16 s on 16 vCPUs (Intel Xeon).", "r²SCAN single point with density of states (12 atoms, 126 k-points, 1,008-point k-mesh for the density of states): 8 s on 16 vCPUs (Intel Xeon).", "r²SCAN+SOC single point with density of states (12 atoms, 126 k-points, 1,008-point k-mesh for the density of states): 58 s on 16 vCPUs (Intel Xeon).", "Together these used 27 vCPU-hours."]}}